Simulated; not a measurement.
{"property": "how strain changes a hop's barrier", "host": "zircon-type HfSiO4", "formula": "HfSiO4", "defect": "an interstitial K", "symbol": "K_i", "method": "Plane-wave PAW DFT, in a supercell of 180 sites with one k-point away from Γ, Gaussian smearing of 0.01 eV and no symmetry, at 0 K and without vibrations, dispersion or spin–orbit coupling. The starts are the lowest form and the highest saddle of the lowest path for long-range travel that a search with elastic bands had found in r²SCAN, without strain and with an older build. r²SCAN relaxed the atoms to 0.005 eV/Å without strain, and to 0.01 at each strain of the series. The saddle, to twice those forces, came from a minimum-mode search that tested its curvature and order once but not its ends, and was mostly followed by relaxations across that mode and our own Newton steps along it. HSE06 and PBEsol each moved the atoms again, without strain. Each method has its own lattice and elastic constants, and its cutoff's middle is 570 eV in r²SCAN, 510 eV in HSE06 and 510 eV in PBEsol. Each relaxed cell was searched for lower electronic states. A strained one starts from the unstrained structure and magnetic order, so another form may come lower under strain. Dipoles come from the stress less the perfect supercell's, averaged over the defect's own symmetry. Charged formation energies have Kumagai and Oba's correction, with r²SCAN's static permittivity and its slope in the strain. Their dipoles take the band edge's own slope, in place of the program's estimated offset. A barrier is a plain difference of energies.", "known_error": "This kind missed its check against measurements. The main methods missed five measured migration volumes, all small, by 93% of their mean size on average. Only one was in a host with a gap, germanium, where r²SCAN has the right sign but over twice the size. No saddle's anisotropy was checked. A migration volume can depend on the supercell's size, mostly in oxides and Ge. In r²SCAN a larger supercell changed 13 of 77 migration volumes by over 10% and 0.5 Å³, with a median of 19% among those. Ten of them were among the 32 in oxides, and two among the five in Ge.", "definitions": "Strain and stress are positive in tension. The conventional cell's a lies along x and its b in the plane of x and y, and tensors are listed as xx, yy, zz, yz, xz and xy. The elastic dipole is minus the formation energy's slope in the strain, with the atoms' chemical potentials fixed. The relaxation volume is that energy's slope in the pressure, where 1 Å³ is 6.24 meV/GPa. It's the crystal's change of volume at a fixed number of sites. An atom's listed neighbours are only its nearest, and may leave out bonds that are over about a tenth longer. A charged defect's values depend on where its electrons go, and have the Fermi level tied to the valence band's top unless they name the conduction band. Where a strain splits either edge, dipoles and slopes take its mean. The barrier is the saddle's energy over the lowest form's, which needn't lie beside it, and leaves out the defect's formation. The migration dipole is the saddle's less the mean over the lowest form's orientations, and a positive migration volume means that pressure raises the barrier. Under biaxial strain the crystal is a film on the named plane with a free face, and under uniaxial stress a bar along the named direction with free sides, both by linear elasticity. Slopes are for the printed orientation under each equivalent plane or direction. The series takes at each sign the one that lowers the energy most, as if the defect could turn, and does so for the form and the saddle separately, so it gives the easiest copy of this hop, which needn't be enough for long-range travel. The barrier's slopes hold only while a strain splits the lowest form's orientations by less than kT.", "notes": ["This charge needn't be the stable one at a given Fermi level.", "Without strain, one such path runs only along one line, or any equivalent one, and the search found none as low that spreads further."], "host_crystal": {"space_group": "I4_1/amd", "a_b_c_Å": {"r²SCAN": [6.581, 6.581, 5.971], "HSE06": [6.591, 6.591, 5.958], "PBEsol": [6.582, 6.582, 5.965]}, "volume_per_atom_Å3": {"r²SCAN": 10.78, "HSE06": 10.78, "PBEsol": 10.77}, "bulk_modulus_GPa": {"r²SCAN": 235, "HSE06": 231, "PBEsol": 226}, "elastic_constants_in_r²SCAN_GPa": {"C11": 448, "C12": 69, "C13": 156, "C33": 501, "C44": 117, "C66": 53}, "band_gap_eV": {"r²SCAN": 5.99, "HSE06": 7.24, "PBEsol": 5.37}, "gap_under_pressure_meV_per_GPa": {"r²SCAN": 24.8, "HSE06": 24.6, "PBEsol": 22.8}}, "lowest_form": {"charge": 1, "net_spin_μB": 0, "structure_in_r²SCAN": {"point_group_within_0.1_Å": "2", "in_words": "One K lies between the sites, with 4 O at 2.23 to 2.25 Å, 2 O at 2.52 to 2.53 Å, 1 Si at 2.58 Å, 1 Hf at 2.64 Å, 2 Si at 2.87 to 2.88 Å, 2 O at 2.90 to 2.92 Å and 2 Hf at 2.92 Å. The host's other largest moves are O by 0.47 Å, O by 0.46 Å, O by 0.35 Å and O by 0.34 Å.", "nearest_atoms_Å": ["K 0.00 0.00 0.00", "O -0.44 2.15 0.45", "O 2.14 -0.45 -0.46", "O -1.91 -0.54 -1.06", "O -0.54 -1.92 1.04", "O 1.67 0.48 1.83", "O 0.48 1.66 -1.85", "Si -1.83 -1.83 -0.01", "Hf 1.88 1.86 -0.01", "Si -1.65 1.83 1.48", "Si 1.82 -1.65 -1.50", "O -1.54 0.48 2.41", "O 0.48 -1.54 -2.43", "Hf 1.82 -1.71 1.51", "Hf -1.70 1.82 -1.53"]}, "Bader_charges_and_volumes_in_r²SCAN": "K +0.70 e and 11.8 Å³; the perfect host's Hf +2.81 e and 9.4 Å³; the perfect host's O -1.53 e and 13.1 Å³; the perfect host's Si +3.32 e and 2.8 Å³", "elastic_dipole_eV": {"r²SCAN": [26.1, 26.1, 8.4, 1.1, -1.1, 1.0], "HSE06": [26.4, 26.4, 8.4, 1.0, -1.0, 0.9], "PBEsol": [23.9, 23.9, 8.0, 1.1, -1.1, 0.9]}, "relaxation_volume_Å3": {"r²SCAN": 15.0, "HSE06": 15.6, "PBEsol": 14.4}, "relaxation_volume_with_the_Fermi_level_at_the_conduction_band_Å3": {"r²SCAN": 19.0, "HSE06": 19.5, "PBEsol": 18.0}}, "saddle": {"charge": 1, "net_spin_μB": 0, "structure_in_r²SCAN": {"point_group_within_0.1_Å": "2", "in_words": "One K lies between the sites, with 6 O at 2.21 to 2.42 Å, 2 Si at 2.63 Å and 2 Hf at 2.74 Å. The host's other largest moves are O by 0.51 Å and O by 0.51 Å.", "nearest_atoms_Å": ["K 0.00 0.00 0.00", "O 2.13 -0.48 0.30", "O -2.13 -0.48 -0.31", "O -0.45 1.96 1.16", "O 0.45 1.96 -1.17", "O -0.53 -1.59 1.73", "O 0.52 -1.59 -1.75", "Si -1.86 -1.70 0.75", "Si 1.86 -1.70 -0.77", "Hf -1.79 1.93 -0.77", "Hf 1.79 1.92 0.76"]}, "Bader_charges_and_volumes_in_r²SCAN": "K +0.71 e and 11.9 Å³", "elastic_dipole_eV": {"r²SCAN": [27.4, 27.0, 8.8, 0.0, -3.1, 0.0], "HSE06": [27.6, 27.3, 8.9, 0.0, -3.0, 0.0], "PBEsol": [25.4, 24.6, 8.4, 0.0, -3.2, 0.0]}, "relaxation_volume_Å3": {"r²SCAN": 15.7, "HSE06": 16.3, "PBEsol": 15.0}, "relaxation_volume_with_the_Fermi_level_at_the_conduction_band_Å3": {"r²SCAN": 19.7, "HSE06": 20.2, "PBEsol": 18.7}}, "hop": {"largest_moves_between_its_ends": "K by (0.1, 0.0, -1.6) Å", "barrier_eV": {"r²SCAN": 0.05, "HSE06": 0.03, "PBEsol": 0.03}, "migration_dipole_eV": {"r²SCAN": [1.3, 1.0, 0.4, 0.0, -3.1, 0.0], "HSE06": [1.2, 0.9, 0.4, 0.0, -3.0, 0.0], "PBEsol": [1.5, 0.7, 0.4, 0.0, -3.2, 0.0]}, "migration_volume_Å3": {"r²SCAN": 0.7, "HSE06": 0.7, "PBEsol": 0.6}, "slopes_of_the_barrier": {"meV_per_%_of_biaxial_strain": {"(0 0 1)": {"r²SCAN": -21, "HSE06": -19, "PBEsol": -19}}, "meV_per_%_of_strain_under_uniaxial_stress": {"[1 0 0]": {"r²SCAN": -12, "HSE06": -11, "PBEsol": -13}, "[0 1 0]": {"r²SCAN": -8, "HSE06": -7, "PBEsol": -5}}}, "classical_rates_with_an_assumed_prefactor_of_1e13_per_s": {"at_400_°C": "A method's barrier is under 3 kT, so such a rate doesn't apply."}}, "agreement_of_the_methods": "Each of the defect's volumes and slopes has 3 methods. Of the 7 that aren't close to zero, they agree on every sign, and their range is a median 8% of the largest size.", "series_in_r²SCAN": {"hydrostatic_pressure": {"volume_change_%": [-1.5, 0.0, 1.5], "pressure_GPa": [3.67, 0.0, -3.39], "lowest_form": {"mean_distance_from_K_to_its_4_nearest_O_Å": [2.235, 2.243, 2.251]}, "saddle": {"mean_distance_from_K_to_its_6_nearest_O_Å": [2.306, 2.317, 2.328]}, "barrier_eV": [0.066, 0.051, 0.037]}, "biaxial_strain_on_(0 0 1)": {"strain_%": [-2.0, -1.0, 0.0, 1.0, 2.0], "stress_GPa": [-9.27, -4.41, 0.0, 3.98, 7.53], "volume_change_per_unit_strain": 1.38, "lowest_form": {"mean_distance_from_K_to_its_4_nearest_O_Å": [2.224, 2.232, 2.243, 2.255, 2.27]}, "saddle": {"mean_distance_from_K_to_its_6_nearest_O_Å": [2.295, 2.305, 2.317, 2.33, 2.345]}, "barrier_eV": [0.096, 0.073, 0.051, 0.031, 0.014]}, "uniaxial_stress_along_[1 0 0]_unless_another_is_named": {"strain_%": [-1.0, 0.0, 1.0], "stress_GPa": [-4.13, 0.0, 3.83], "volume_change_per_unit_strain": 0.65, "lowest_form": {"mean_distance_from_K_to_its_4_nearest_O_Å": [2.238, 2.243, 2.249]}, "saddle": {"direction": ["[0 1 0]", null, "[1 0 0]"], "mean_distance_from_K_to_its_6_nearest_O_Å": [2.308, 2.317, 2.319]}, "barrier_eV": [0.054, 0.051, 0.044]}}, "run_times": ["r²SCAN relaxation and search for lower states of the perfect supercell, in the DFT code (180 atoms): 201 s on 16 vCPUs (AMD EPYC).", "r²SCAN relaxation and search for lower states, in the DFT code (181 atoms): 185 s on 16 vCPUs (AMD EPYC).", "r²SCAN relaxations and searches for lower states under strain of the perfect supercell, in the DFT code, 4 runs (180 atoms): 239 to 641 s each on 16 vCPUs (AMD EPYC).", "r²SCAN relaxations and searches for lower states under strain, in the DFT code (181 atoms): 2,558 s on 16 vCPUs (AMD EPYC 9755).", "r²SCAN saddle search and search for lower states, in the DFT code (181 atoms): 1,239 s on 16 vCPUs (AMD EPYC 9755).", "r²SCAN saddle searches and searches for lower states under strain, in the DFT code (181 atoms): 1,181 s on 16 vCPUs (AMD EPYC).", "HSE06 relaxation and search for lower states of the perfect supercell, in the DFT code (180 atoms): 38 s on one H200.", "HSE06 relaxation and search for lower states, in the DFT code (181 atoms): 42 s on one H100.", "HSE06 saddle search and search for lower states, in the DFT code (181 atoms): 41 s on one H100.", "PBEsol relaxation and search for lower states of the perfect supercell, in the DFT code (180 atoms): 111 s on 8 vCPUs (AMD EPYC).", "PBEsol relaxation and search for lower states, in the DFT code (181 atoms): 271 s on 8 vCPUs (Intel Xeon).", "PBEsol saddle search and search for lower states, in the DFT code (181 atoms): 277 s on 8 vCPUs (Intel Xeon)."]}